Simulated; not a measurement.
{"formula": "YAu3Al", "space_group": "P2_1/m", "property": "orbital make-up of the electronic states", "method": {"name": "r²SCAN, with Löwdin's projections of the states", "program": "our DFT code", "known_error": "In our tests on 61 crystals, our DFT code and VASP agreed within 0.05 eV on a centre and 1 point on a share nine times in ten, but another choice of orbitals often changes a share by 10 to 60% of itself, and typically moves a centre by 0.1 eV, or by 0.3 for an early metal's d and 0.7 for a metal's p."}, "notes": ["Our DFT code projects the states on free atoms' orbitals, made orthogonal by Löwdin's method, and our own script averages over energy, so counts and shares are approximate.", "A shell's centre is the mean energy of the middle 80% of its filled states, over all its element's atoms, and its marks are the means around their 10% and 90% points. Its count includes its share of the bonds, so a formally empty shell has one too.", "Energies are from the Fermi level, and states are counted down to −12 eV, or −17 for Y 4d and Al 3p. A shell may have gaps between its marks, so its centre is a mean and needn't be a level. Weight in a distant band can pull a mark far out, and the centre too.", "Densities of states are of both spins, and are converged to about 5%, except beside narrow peaks and in dips. Those at the Fermi level are averaged over about 0.1 eV, so beside a steep edge they take in its tail.", "The rest of the states lies in shells that aren't named, such as most elements' outer s, or in no orbital, as between the atoms. Most metals' empty p shells aren't projected on, so their neighbours' counts and shares take in part of that weight.", "The d shell of Y is wide enough to take in part of the neighbours' states, so its weight in the filled states and at the Fermi level can be too high.", "These states are calculated without spin–orbit coupling, which would split Au 5d."], "structure": {"cell": {"a": 6.568, "b": 4.383, "c": 6.978, "beta": 105.37}, "sites": [["Y", "2e", 0.1938, 0.25, 0.1905], ["Au", "2e", 0.0987, 0.25, 0.7366], ["Au", "2e", 0.4803, 0.25, 0.6255], ["Au", "2e", 0.6522, 0.25, 0.0467], ["Al", "2e", 0.7785, 0.25, 0.4366]], "relaxed_in": "r²SCAN", "starting_structure": "a calculated one from the Alexandria database"}, "values": {"filled_shells": {"Y 4d": {"electrons_per_atom": 2.1, "centre_eV": -2.86, "lower_mark_eV": -6.6, "upper_mark_eV": -0.3}, "Au 5d": {"electrons_per_atom": 9.6, "centre_eV": -5.13, "lower_mark_eV": -6.5, "upper_mark_eV": -3.5}, "Al 3p": {"electrons_per_atom": 2.5, "centre_eV": -3.91, "lower_mark_eV": -7.4, "upper_mark_eV": -0.5}}, "states_at_the_fermi_level_per_eV_per_atom": 0.34, "mean_states_per_eV_per_atom_in_ranges_from_the_fermi_level": {"−1.5 to 0 eV": 0.38, "−0.3 to 0 eV": 0.37, "0 to 0.3 eV": 0.34, "0 to 1.5 eV": 0.41}, "shares_at_the_fermi_level_percent": {"Y 4d": 35, "Al 3p": 23, "Au 5d": 11, "the rest": 31}, "states_at_the_fermi_level_per_eV_per_atom_of_its_element": {"Y 4d": 0.6, "Au 5d": 0.062, "Al 3p": 0.39}}, "ground_state": {"method": "r²SCAN", "program": "our DFT code", "energy_above_hull_meV_per_atom": 24, "magnetic_order": "none"}, "notes_on_the_results": {"notes": ["Within 1.5 eV of the Fermi level the density of states, per eV and atom and averaged over about 0.1 eV, is highest (0.55) at +1.45 eV. Within 1.5 eV of the Fermi level it is lowest (0.29) at −1.05 eV."]}, "run_times": {"this_property": ["Our DFT code, r²SCAN single point with density of states (10 atoms, 288 k-points, 1,650-point k-mesh for the density of states): 34 s on 16 vCPUs (AMD EPYC)."]}}